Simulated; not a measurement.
{"formula": "NaLuTe2", "space_group": "P-3m1", "property": "relaxed structure and formation energy", "method": {"name": "r²SCAN+rVV10", "program": "dft"}, "notes": ["A learned potential took the relaxation's first steps, and DFT finished it. No distortion of lower symmetry was looked for, except any that an order of spins or orbitals brings, so the crystal may be unstable against one.", "The values with spin–orbit coupling rest on a further run, with no atom moved. All the others leave it out.", "The hull is built from a list of measured and predicted phases of these elements, in the same method. Most of those were relaxed by a learned potential and then loosely by DFT, which in a few left the potential's cell as it was.", "The formation energy is relative to bcc Na, hcp Lu (ferromagnetic in r²SCAN+rVV10, unlike the real metal; the moments lower that metal by about 25 meV per Lu atom) and trigonal Te.", "The gap in r²SCAN+rVV10 is typically 20 to 30% too narrow, by our tests.", "With spin–orbit coupling a gap in r²SCAN+rVV10 is usually too narrow, so it needn't be nearer the real one than the gap without."], "structure": {"cell": {"a": 4.291, "c": 7.577}, "sites": [["Na", "1a", 0, 0, 0], ["Lu", "1b", 0, 0, 0.5], ["Te", "2d", "1/3", "2/3", 0.2708]], "relaxed_in": "r²SCAN+rVV10", "before_relaxation": {"source": "a calculated one from the Alexandria database", "space_group": "P-3m1", "cell": {"a": 4.336, "c": 7.697}, "sites": [["Na", "1a", 0, 0, 0], ["Lu", "1b", 0, 0, 0.5], ["Te", "2d", "1/3", "2/3", 0.2737]]}}, "values": {"formation_energy_eV_per_atom": -1.481, "energy_above_hull_meV_per_atom": 10, "cohesive_energy_eV_per_atom": 4.16, "band_gap_eV": 1.53, "gap_is_direct": false, "least_direct_gap_eV": 2.38, "density_g_per_cm3": 6.23, "volume_Å3_per_atom": 30.21, "magnetic_order": "none", "formation_energy_with_spin_orbit_eV_per_atom": -1.471, "band_gap_with_spin_orbit_eV": 1.21, "least_direct_gap_with_spin_orbit_eV": 2.03, "dimensions_of_bonding": 3, "is_polar": false, "nearest_neighbours_Å": {"Lu–Te": 3.03, "Na–Te": 3.22}, "neighbours": {"Na": "6 Te at 3.22 Å [NaTe₆ octahedron, angles 84 to 96°]", "Lu": "6 Te at 3.03 Å [LuTe₆ octahedron]", "Te": "3 Lu at 3.03 Å and 3 Na at 3.22 Å"}, "shortest_distances_of_other_pairs_Å": {"Na–Lu": 3.79}, "lowest_mixture_of_other_formulas": [{"formula": "Lu2Te3", "space_group": "Fddd", "share_of_atoms": 0.625, "formation_energy_eV_per_atom": -1.55, "structure_is_from": "the Materials Project"}, {"formula": "Na2Te", "space_group": "Fm-3m", "share_of_atoms": 0.375, "formation_energy_eV_per_atom": -1.104, "structure_is_from": "the Materials Project"}], "energy_above_that_mixture_meV_per_atom": -98}, "notes_on_the_results": {"notes": ["Through its 6 Te, Na shares faces with 2 Lu, edges with 6 Na, and corners with 12 Lu. Through its 6 Te, Lu shares faces with 2 Na, edges with 6 Lu, and corners with 12 Na.", "The crystal lies 10 meV per atom above another structure of this formula, one built by analogy with a form of NaSmTe₂, in space group R-3m. That structure has a formation energy of −1.490 eV per atom and 30.1 Å³ per atom, and is listed with 4 atoms in its primitive cell. On its own mesh of k-points, that structure's gap is 1.5 eV in r²SCAN+rVV10.", "No moments survive from a start with parallel spins.", "The band gap is indirect, from Γ to L. The least direct gap lies at Γ."], "on_the_method": {"known_error": "On compounds with a large volume per atom in our tests, it missed measured formation enthalpies by 0.06 eV per atom and volumes by 1.7% on average. Its competing phases and elements may have used any of our builds. Put on one zero, their energies agreed within 0.13 meV per atom in nine of ten, but about one magnetic run in fifty ended in another state."}}, "run_times": {"relaxation_and_ground_state": ["The learned potential PET-MAD, first guess at the structure, which DFT may not use (4 atoms): 11 s on 4 vCPUs (AMD EPYC).", "r²SCAN+rVV10 single point, 3 runs (4 atoms): from 6 s (75 k-points) to 9 s (81 k-points, spin-polarised) on 4 vCPUs (Intel Xeon), summing to 23 s.", "r²SCAN+rVV10 relaxation (4 atoms, 81 k-points, 5 steps): 10 s on 4 vCPUs (Intel Xeon).", "r²SCAN+rVV10 single point with band energies, 2 runs (4 atoms, 81 k-points): 6 s (bands at 44 k-points) and 15 s (bands at 69 k-points) on 4 vCPUs (Intel Xeon).", "r²SCAN+rVV10+SOC single point with band energies (4 atoms, 75 k-points, bands at 9 k-points): 11 s on 4 vCPUs (Intel Xeon).", "r²SCAN+rVV10+SOC single point with band energies (4 atoms, 75 k-points, with a search for the band edges over many further k-points): 4 s on 16 vCPUs (Intel Xeon).", "Together these used 6.1 vCPU-minutes."]}}